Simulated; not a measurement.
{"title": "Selective deposition: binding and first reactions of GeCl₄ [germanium tetrachloride] on amorphous Si₃N₄ with 4.3 NH₂ and 4.3 NH per nm²", "notation": "A star marks what is bound to the surface.", "series": [{"series": "Selective deposition: GeCl₄ [germanium tetrachloride] on each surface", "what_changes": "the surface"}, {"series": "Selective deposition: each precursor on amorphous Si₃N₄ with 4.3 NH₂ and 4.3 NH per nm²", "what_changes": "the precursor"}], "method": {"slab": "The slab was cut from a glass that learned NEP potentials quenched from the melt, and that r²SCAN+rVV10 relaxed to zero stress. Its lower part is held, and the cut bonds there are capped with H. The learned PET-MAD-S 1.6 annealed both the glass and the slab's top, and r²SCAN+rVV10 then chose among several forms. For this record DFT relaxed all but the 39 held atoms of the slab's 105 (Si₃₁N₄₆H₂₈), in a periodic cell of 10.73 by 10.87 Å at 87° (1.16 nm²) that is 27.5 Å high.", "dft": "Plane-wave PAW DFT, with a cutoff of 510 eV (around which the plane waves fade out), the Γ point alone, Gaussian smearing of 0.01 eV and a dipole correction. Each gas is one molecule in a box, at the same cutoff. Structures were converged on r²SCAN+rVV10's own forces, to 0.03 eV/Å unless a doubt says otherwise, by our optimiser, in which a learned potential only chooses the next point. Each energy is then a single point with a search for lower electronic states, magnetic ones included. The values in HSE06-D3(BJ), optB88-vdW, rev-vdW-DF2 and ωB97M-V are such single points on r²SCAN+rVV10's structures, and not those methods' own minima or saddles.", "search_for_poses": "Poses of the whole molecule were proposed by the learned potential PET-MAD-S 1.6.0 and another learned potential, from 208 starts and by brief heating. DFT relaxed 7 of the lowest. The bound state is the lowest that stayed whole, of those and of the reactions' own starts, and a lower one may exist.", "search_for_reactions": "The sorts of reaction were chosen by rule, from the molecule's groups and the face's sites. Each was searched with the potential PET-MAD (PET-MAD-S 1.6, learned from r²SCAN without spin), with D3(BJ) added, from many docked starts at a few sites of each kind and from the lowest poses, by climbing from half-made bonds and by driving them. A second search with a learned potential proposed further paths. DFT followed the likeliest paths of the likeliest sorts, going by their tops and by how firmly their products are held. A product is its own path's, and a lower one may lie at another site. A saddle has a negative curvature in DFT, and was followed down on both sides. No barrier was searched for between the gas, the bound state and a path's own start, unless its outcome or doubts say so. A lower path, or another reaction altogether, may exist.", "warnings": "The optimiser's points go through the program's interface for dynamics, which can warn of a trajectory's energy whenever the search jumps to an unrelated structure. A real change of electronic state at a given structure shows against its single point, and is then listed as a doubt.", "states": "All of these are r²SCAN+rVV10's, unless a key names another method. An atom's number is its place in the cell, and a bonded neighbour is any atom within about 1.3 times the sum of the covalent radii, which at a saddle can be a mere contact. Energies count from the surface before the step, with any arriving gas far away. An imaginary wavenumber is from DFT's curvature along a direction that the optimiser's model gave, so its size is a lower limit. A slab's gap and edges are those of the whole thin slab at its k-points, surface states and underside included, so they aren't the material's own. Where a molecule has no bound empty level, its LUMO is a state of its box. The dipole is the whole cell's, and is positive where its positive end is on top. Lists of vibrations hold the other atoms still, and so can give a smaller imaginary one. Positions are those of the molecule and the atoms that hold it, with the vacuum along +z."}, "known_errors": ["This method's transition states missed our check against measurements: r²SCAN+rVV10 put 18 of 19, mostly of small molecules on silicon and metals, lower against the gas than experiments do, and was off by 0.38 eV on average (76% of their mean size, or 3.7 decades in a rate at 250 °C), and rev-vdW-DF2 by 0.30 eV (59%). A second check judged r²SCAN+rVV10's mean errors by pass marks that we fixed beforehand. Its measurements are mostly of small molecules, and its desorptions mostly of weakly bound ones, near 200 K. The 55 free-energy barriers to desorption from metals were 22% off, mostly too high, which passes, but is no better than guessing one value for all (rev-vdW-DF2 was 30% off, mostly too low, and misses). Without Au and Ag r²SCAN+rVV10's error is 32%, which would miss. The 31 on bare oxides and graphite were 18% off, which passes (rev-vdW-DF2 was 29% off, and misses). The 20 prefactors of desorption were 1.5 decades off, mostly too high, which only just passes, but is no better than guessing one value for all. The 16 free-energy barriers to a first reaction on metals were 26% off, mostly too low, which misses (rev-vdW-DF2 was 26% off, mostly too low, and misses). The 14 free-energy barriers to a layer's decomposition on metals were 51% off, mostly too high, which misses, and is no better than guessing one value for all (rev-vdW-DF2 was 50% off, and misses). The worst was four times too high, in a perfect layer that left its fragments no free site, and 3 more layers gave no value. The 10 chances that a precursor reacts at a collision were 4.2 decades off, too high in 8, which misses, and is no better than guessing one value for all (rev-vdW-DF2 was 4.0 decades off, too high in 8, and misses). About half of those references are our estimates from the dose that saturates a face, whereas the calculation is for its best site. The 12 chances that H₂ or CH₄ reacts at a collision with a metal were 1.6 decades off, too high in 12, which passes (rev-vdW-DF2 was 1.0 decades off, too high in 10, and passes). The 43 full layers' densities were 27% off, which misses. On metals the outcome was right for 42 of 43 molecules that react on heating, and 18 of 27 that leave whole, which misses. Another 5 of its slowest cases hadn't ended. No rate was checked for a precursor of Mo, Ru or Hf, on a native oxide, or for any precursor on a layer.", "In r²SCAN+rVV10, 39 bound states moved by 0.02 eV on average (1% of the binding), and by 0.2 eV at most. The tops of 34 fastest reactions moved by 0.11 eV (11% of the barrier): four were lower by 0.1 to 0.5 eV, and three were higher, the worst by 0.8 and 1.2 eV. Once a slower reaction's top fell by 0.5 eV, which made it the fastest. Both searches share their potentials and their rules for sites, so they can miss the same path.", "Outside the rates, energies are electronic ones, extrapolated to no smearing, with no zero-point, thermal or entropy terms and no spin–orbit coupling. They hold for this slab and coverage, and the slab's size wasn't varied for this case.", "The face is one ideal slab, without steps, defects or impurities other than any that its description names, and it carries one such molecule in each cell.", "These are calculated steps on ideal slabs, and no forecast of whether or where a film grows, even where the methods agree. A rule that we built on such steps called 22 of 50 published cases of selective deposition rightly (44%), where always saying “no selectivity” gets 25.", "The Si₃N₄ slab isn't in its lowest form. The values here count from the slab as it was prepared, unless they say otherwise."], "doubts": ["This is one patch of 1.2 nm² of one glass, whose sites differ from each other and from other patches'. Its top has tetrahedra that share an edge, which may be unusually reactive.", "Some of these results are doubtful; see the notes after them."], "binding": {"value": {"quantity": "adsorption energy, which is negative where it binds. With its sign turned it's the barrier to desorption, if none lies in the way of adsorption", "eV": {"r²SCAN+rVV10": -1.12, "HSE06-D3(BJ)": -1.35, "optB88-vdW": -1.2, "rev-vdW-DF2": -1.04, "ωB97M-V": -1.13}, "agreement": "The slab's 5 methods with dispersion agree on the sign, and span 0.31 eV, or 28% of r²SCAN+rVV10's value."}, "relaxed_poses_above_the_lowest_in_r²SCAN+rVV10_eV": "0.00, 0.34, 0.38, 0.58, 0.58, 0.64, 0.67. These are the relaxations' own energies, before any search for a lower magnetic state.", "held_by": "1 bond between its Ge and the face's N and 4 hydrogen bonds between its Cl and the face's H", "shortest_distances_Å": {"its Ge to the face's N": 1.8, "its Cl to the face's H": 2.24}, "its_most_stretched_bond": "Ge–Cl, by 14%", "states": {"the surface alone": {"bonded_neighbours_Å": {"Si69": "N50 1.73, N70 1.74, N72 1.74, N57 1.78, Si59 2.41", "N72": "H90 1.01, Si69 1.74, Si59 1.75"}, "bader_charges_e": {"Si69": 3.18, "N72": -1.96}, "gap_eV": {"r²SCAN+rVV10": 3.77, "HSE06-D3(BJ)": 4.4}, "band_edges_from_the_vacuum_eV": {"r²SCAN+rVV10": {"highest_filled": -4.53, "lowest_empty": -0.76}, "HSE06-D3(BJ)": {"highest_filled": -5.15, "lowest_empty": -0.75}}, "dipole_e_Å": 0.48}, "the free molecule": {"bonded_neighbours_Å": {"Ge106": "Cl110 2.11, Cl107 2.11, Cl109 2.11, Cl108 2.11"}, "bader_charges_e": {"Ge106": 1.98}, "homo_lumo_gap_eV": {"r²SCAN+rVV10": 5.29, "HSE06-D3(BJ)": 6.33}}, "the bound molecule": {"bonded_neighbours_Å": {"Si69": "N70 1.73, N72 1.74, N50 1.75, N57 1.77, Si59 2.42", "N72": "Si69 1.74, Si59 1.74, Ge106 1.80", "Ge106": "N72 1.80, Cl109 2.16, Cl110 2.20, Cl108 2.36, Cl107 2.41"}, "bader_charges_e": {"Si69": 3.18, "N72": -2.1, "Ge106": 2.04, "sum over the atoms from the gas": -0.37}, "gap_eV": {"r²SCAN+rVV10": 3.08, "HSE06-D3(BJ)": 4.07}, "dipole_e_Å": -0.66}}, "vibrations": {"method": "r²SCAN+rVV10, harmonic, with imaginary wavenumbers written as negative", "moving_atoms": "H3Cl4GeN2", "zero_point_energy_less_the_reactants_eV": 0.08, "wavenumbers_per_cm": [3372, 3312, 3149, 1634, 1613, 1411, 1012, 851, 768, 690, 525, 407, 370, 355, 310, 255, 239, 228, 213, 206, 191, 182, 180, 120, 104, 90, 71, 55, 46, 38]}, "positions_Å": "N50 0.99 9.66 11.56; N57 3.04 8.00 12.13; Si59 -0.10 8.60 12.41; Si69 2.16 9.37 12.83; N70 2.94 10.84 13.30; N72 0.85 8.86 13.85; Ge106 0.69 8.50 15.60; Cl107 2.76 7.27 15.58; Cl108 -1.33 9.71 15.75; Cl109 1.55 9.77 17.12; Cl110 -0.41 6.66 16.11"}, "reactions": [{"sort": "exchange of its Cl with the face's N–H", "equation": "N–H* + GeCl₄ → N–GeCl₃* + HCl", "reacting_bonds": {"where_the_path's_search_began": "at an NH₂ bonded to one Si, with the proton brought to an NH₂ bonded to one Si", "bonds_to_form": ["Ge106–N97"], "bonds_to_break": ["N97–H99", "Ge106–Cl108"], "pairs_that_the_search_drew_together": ["H99–Cl108", "H99–N103"]}, "outcome": "Two saddles were found on the path. At the path's start the molecule had already made a five-fold adduct with the face. Driven back in DFT, that crossed a saddle at about -0.43 eV in r²SCAN+rVV10, which isn't clearly above the rest of the path.", "values": [{"quantity": "barrier, from the bound molecule to the highest saddle", "eV": {"r²SCAN+rVV10": 0.74, "HSE06-D3(BJ)": 0.8, "optB88-vdW": 0.75, "rev-vdW-DF2": 0.75, "ωB97M-V": 0.85}, "agreement": "The slab's 5 methods with dispersion span 0.11 eV, or 15% of r²SCAN+rVV10's value."}, {"quantity": "energy of the highest saddle, from the reactants apart", "eV": {"r²SCAN+rVV10": -0.38, "HSE06-D3(BJ)": -0.55, "optB88-vdW": -0.45, "rev-vdW-DF2": -0.3, "ωB97M-V": -0.28}, "agreement": "The slab's 5 methods with dispersion agree on the sign, and span 0.27 eV, or 71% of r²SCAN+rVV10's value."}, {"quantity": "reaction energy with all the products on the surface, from the reactants apart", "eV": {"r²SCAN+rVV10": -0.47, "HSE06-D3(BJ)": -0.7, "optB88-vdW": -0.53, "rev-vdW-DF2": -0.37, "ωB97M-V": -0.48}, "agreement": "The slab's 5 methods with dispersion agree on the sign, and span 0.33 eV, or 70% of r²SCAN+rVV10's value."}, {"quantity": "reaction energy with the by-product in the gas, from the reactants apart", "eV": {"r²SCAN+rVV10": -0.06, "HSE06-D3(BJ)": -0.28, "optB88-vdW": -0.16, "rev-vdW-DF2": -0.03, "ωB97M-V": -0.18}, "agreement": "The slab's 5 methods with dispersion agree on the sign, and span 0.25 eV, about a value near zero."}, {"quantity": "desorption energy of the by-product, which includes the surface's relaxation afterwards, with no barrier searched for", "eV": {"r²SCAN+rVV10": 0.41, "HSE06-D3(BJ)": 0.43, "optB88-vdW": 0.37, "rev-vdW-DF2": 0.34, "ωB97M-V": 0.29}, "agreement": "The slab's 5 methods with dispersion agree on the sign, and span 0.14 eV, or 34% of r²SCAN+rVV10's value."}], "notes": ["Where two minima follow each other on the path, the saddle between them wasn't located. They can differ in conformation or in bonding."], "states": [{"state": "the path's start", "is": "a minimum", "energy_eV": -0.67, "lengths_Å": {"Ge106–N97": 2.01, "N97–H99": 1.04, "Ge106–Cl108": 2.26, "H99–Cl108": 3.47, "H99–N103": 2.07}, "bonded_neighbours_Å": {"N97": "H98 1.02, H99 1.04, Si63 1.87, Ge106 2.01", "H99": "N97 1.04", "N103": "H105 1.01, H104 1.02, Si71 1.73", "Ge106": "N97 2.01, Cl110 2.16, Cl107 2.18, Cl108 2.26, Cl109 2.30", "Cl108": "Ge106 2.26"}, "bader_charges_e": {"N97": -1.49, "H99": 0.44, "N103": -1.55, "Ge106": 1.99, "Cl108": -0.61, "sum over the atoms from the gas": -0.28}, "gap_eV": {"r²SCAN+rVV10": 2.16, "HSE06-D3(BJ)": 3.16}, "dipole_e_Å": -0.37}, {"state": "saddle 1", "is": "a saddle", "energy_eV": -0.4, "lengths_Å": {"Ge106–N97": 1.93, "N97–H99": 1.32, "Ge106–Cl108": 2.29, "H99–Cl108": 3.55, "H99–N103": 1.35}, "angles_deg": {"H99–N97–Ge106": 103, "Cl108–Ge106–N97": 91}, "imaginary_wavenumber_per_cm": 1123, "bonded_neighbours_Å": {"N97": "H98 1.02, H99 1.32, Si63 1.81, Ge106 1.93", "H99": "N97 1.32, N103 1.35", "N103": "H105 1.01, H104 1.02, H99 1.35, Si71 1.79", "Ge106": "N97 1.93, Cl110 2.16, Cl107 2.19, Cl108 2.29, Cl109 2.33", "Cl108": "Ge106 2.29"}, "bader_charges_e": {"N97": -1.6, "H99": 0.5, "N103": -1.47, "Ge106": 2.0, "Cl108": -0.63}, "gap_eV": {"r²SCAN+rVV10": 2.59, "HSE06-D3(BJ)": 3.59}, "dipole_e_Å": -0.45}, {"state": "intermediate 1", "is": "a minimum", "energy_eV": -0.96, "lengths_Å": {"Ge106–N97": 1.82, "N97–H99": 3.25, "Ge106–Cl108": 2.35, "H99–Cl108": 4.54, "H99–N103": 1.03}}, {"state": "intermediate 2", "is": "a minimum", "energy_eV": -0.96, "lengths_Å": {"Ge106–N97": 1.82, "N97–H99": 3.27, "Ge106–Cl108": 2.21, "H99–Cl108": 2.28, "H99–N103": 1.03}, "bonded_neighbours_Å": {"N97": "H98 1.01, Si63 1.72, Ge106 1.82", "H99": "N103 1.03", "N103": "H104 1.02, H99 1.03, H105 1.05, Si71 1.83", "Ge106": "N97 1.82, Cl109 2.17, Cl108 2.21, Cl110 2.34, Cl107 2.35", "Cl108": "Ge106 2.21"}, "bader_charges_e": {"N97": -1.7, "H99": 0.47, "N103": -1.42, "Ge106": 2.03, "Cl108": -0.56}, "gap_eV": {"r²SCAN+rVV10": 2.99, "HSE06-D3(BJ)": 3.99}, "dipole_e_Å": -0.57}, {"state": "saddle 2", "is": "a saddle", "energy_eV": -0.38, "lengths_Å": {"Ge106–N97": 1.82, "N97–H99": 3.48, "Ge106–Cl108": 3.19, "H99–Cl108": 1.88, "H99–N103": 1.09}, "angles_deg": {"H99–N97–Ge106": 72, "Cl108–Ge106–N97": 100}, "imaginary_wavenumber_per_cm": 79, "bonded_neighbours_Å": {"N97": "H98 1.02, Si63 1.76, Ge106 1.82", "H99": "N103 1.09", "N103": "H105 1.02, H104 1.02, H99 1.09, Si71 1.82", "Ge106": "N97 1.82, Cl107 2.14, Cl110 2.15, Cl109 2.19", "Cl108": "none"}, "bader_charges_e": {"N97": -1.68, "H99": 0.51, "N103": -1.42, "Ge106": 2.03, "Cl108": -0.75}, "gap_eV": {"r²SCAN+rVV10": 2.59, "HSE06-D3(BJ)": 3.6}, "dipole_e_Å": -0.42}, {"state": "the path's end", "is": "a minimum", "energy_eV": -0.47, "lengths_Å": {"Ge106–N97": 1.81, "N97–H99": 3.76, "Ge106–Cl108": 4.03, "H99–Cl108": 1.81, "H99–N103": 1.13}, "bonded_neighbours_Å": {"N97": "H98 1.02, Si63 1.77, Ge106 1.81", "H99": "N103 1.13", "N103": "H105 1.02, H104 1.02, H99 1.13, Si71 1.81", "Ge106": "N97 1.81, Cl107 2.12, Cl110 2.13, Cl109 2.15", "Cl108": "none"}, "bader_charges_e": {"N97": -1.68, "H99": 0.51, "N103": -1.43, "Ge106": 2.04, "Cl108": -0.77}, "gap_eV": {"r²SCAN+rVV10": 2.85, "HSE06-D3(BJ)": 3.84}, "dipole_e_Å": -0.4}, {"state": "the surface after the step", "is": "a minimum", "lengths_Å": {"Ge106–N97": 1.78}, "bonded_neighbours_Å": {"N97": "H98 1.02, Si63 1.76, Ge106 1.78", "N103": "H104 1.01, H105 1.01, Si71 1.72", "Ge106": "N97 1.78, Cl110 2.14, Cl109 2.14, Cl107 2.15"}, "bader_charges_e": {"N97": -1.65, "N103": -1.55, "Ge106": 2.03}, "gap_eV": {"r²SCAN+rVV10": 2.57, "HSE06-D3(BJ)": 3.57}, "band_edges_from_the_vacuum_eV": {"r²SCAN+rVV10": {"highest_filled": -5.1, "lowest_empty": -2.53}, "HSE06-D3(BJ)": {"highest_filled": -5.72, "lowest_empty": -2.15}}, "dipole_e_Å": 0.1}, {"state": "the leaving gas", "is": "a molecule of HCl", "lengths_Å": {"H99–Cl108": 1.28}, "bonded_neighbours_Å": {"H99": "Cl108 1.28", "Cl108": "H99 1.28"}, "bader_charges_e": {"H99": 0.29, "Cl108": -0.29}, "homo_lumo_gap_eV": {"r²SCAN+rVV10": 7.77, "HSE06-D3(BJ)": 8.29}}], "vibrations_at_its_top": {"method": "r²SCAN+rVV10, harmonic, with imaginary wavenumbers written as negative", "moving_atoms": "H4Cl4GeN2", "zero_point_energy_less_the_reactants_eV": 0.04, "wavenumbers_per_cm": [3523, 3442, 3435, 2363, 1584, 1572, 1366, 1242, 882, 850, 831, 537, 536, 459, 417, 373, 363, 340, 313, 247, 221, 200, 187, 174, 154, 126, 104, 96, 66, 58, 53, 23, -78]}, "positions_Å": {"saddle 2": "Si63 1.45 4.25 12.41; Si71 1.30 1.36 13.13; N97 1.28 4.88 14.04; H98 0.68 5.71 14.04; H99 1.86 1.71 15.36; N103 0.90 1.52 14.90; H104 0.54 0.62 15.23; H105 0.24 2.25 15.15; Ge106 2.28 5.08 15.56; Cl107 4.37 5.39 15.28; Cl108 3.65 2.20 15.66; Cl109 1.73 7.04 16.34; Cl110 1.43 3.97 17.19", "the surface after the step": "Si63 1.43 4.24 12.36; Si71 1.26 1.39 13.25; N97 1.31 4.93 13.98; H98 0.73 5.77 14.01; N103 0.66 1.69 14.83; H104 1.34 1.60 15.57; H105 -0.14 1.11 15.05; Ge106 2.55 5.07 15.25; Cl107 4.40 5.98 14.65; Cl109 1.73 6.32 16.78; Cl110 3.22 3.25 16.16"}, "notes_on_the_results": {"doubts": ["At its path's end the HCl has given its proton to another atom, so its desorption energy includes its forming again."]}}], "rates": {"about": "Rates are by transition-state theory, from each named method's energies on r²SCAN+rVV10's structures, with a value for each temperature. The spread is the range of the methods' logarithms. rev-vdW-DF2 and optB88-vdW are close kin, so their agreement shows little. Gases are ideal, with their translation, rigid rotation, symmetry number and spin. Calculated vibrations are r²SCAN+rVV10's harmonic ones, of the whole molecule and of the surface's light atoms that it engages. A small imaginary one counts as real, and any under 50 cm⁻¹ is raised to that. Every site is taken to cover 0.2 nm², to match the calculated one, to ignore its neighbours and to trap each molecule that strikes it while it's empty. Desorption follows from that by detailed balance. “At once” marks a constant over kT/h, about 10¹³ s⁻¹, where this theory fails and no spread is given. A reaction's rate is how fast an unreacted site is converted for good, if that were its only reaction. A product can fall back until its by-product leaves, or until a further step uses it up, which is assumed to take a second. Only the time that a site spends unreacted is counted, so a rate can exceed that step's. The rate includes the wait for a molecule, so it can't exceed the collisions, and methods that all reach that limit may still differ on the barrier. Tunnelling, other conformers and a weakly bound molecule's free gliding are left out, so the spread isn't the whole error. These are single steps on an ideal face, and not rates of growth.", "celsius": [150, 250, 350, 450], "gas_pressure_Pa": 10, "log10_collisions_with_a_site_per_second": [4.2, 4.2, 4.2, 4.1], "the_whole_molecule": {"vibrations": "calculated", "entropy_of_adsorption_J_per_mol_K_at_250_C_and_1_bar": -172, "desorption": {"log10_prefactor_per_second_at_250_C": 17.0, "arrhenius_activation_energy_eV_at_250_C": {"r²SCAN+rVV10": 0.98, "rev-vdW-DF2": 0.9, "optB88-vdW": 1.06, "HSE06-D3(BJ)": 1.2, "ωB97M-V": 0.98}, "log10_rate_constant_per_second": {"r²SCAN+rVV10": [5.3, 7.6, 9.1, 10.1], "rev-vdW-DF2": [6.3, 8.3, 9.7, 10.7], "optB88-vdW": [4.3, 6.8, 8.4, 9.6], "HSE06-D3(BJ)": [2.6, 5.4, 7.2, 8.5], "ωB97M-V": [5.2, 7.5, 9.0, 10.1], "spread": [3.7, 2.9, 2.5, 2.2]}}, "log10_share_of_sites_taken_if_it_did_not_react": {"r²SCAN+rVV10": [-1.1, -3.4, -4.9, -6.0], "rev-vdW-DF2": [-2.0, -4.1, -5.5, -6.6], "optB88-vdW": [-0.4, -2.6, -4.2, -5.4], "HSE06-D3(BJ)": [0.0, -1.2, -3.1, -4.4], "ωB97M-V": [-1.0, -3.3, -4.8, -5.9], "spread": [2.0, 2.9, 2.4, 2.2]}}, "reactions": [{"equation": "N–H* + GeCl₄ → N–GeCl₃* + HCl", "vibrations": "calculated", "over_its_transition_state_from_the_bound_molecule": {"log10_prefactor_per_second_at_250_C": 12.1, "arrhenius_activation_energy_eV_at_250_C": {"r²SCAN+rVV10": 0.69, "rev-vdW-DF2": 0.7, "optB88-vdW": 0.7, "HSE06-D3(BJ)": 0.75, "ωB97M-V": 0.8}, "log10_rate_constant_per_second": {"r²SCAN+rVV10": [3.8, 5.4, 6.5, 7.2], "rev-vdW-DF2": [3.8, 5.4, 6.4, 7.2], "optB88-vdW": [3.7, 5.3, 6.4, 7.2], "HSE06-D3(BJ)": [3.1, 4.8, 6.0, 6.8], "ωB97M-V": [2.5, 4.4, 5.6, 6.5], "spread": [1.3, 1.0, 0.9, 0.7]}}, "log10_reverse_rate_constant_per_second": {"r²SCAN+rVV10": [10.8, 11.1, 11.3, 11.5], "rev-vdW-DF2": [11.1, 11.3, 11.5, 11.6], "optB88-vdW": [11.1, 11.3, 11.5, 11.6], "HSE06-D3(BJ)": [10.1, 10.6, 10.8, 11.0], "ωB97M-V": [9.7, 10.2, 10.5, 10.8], "spread": [1.4, 1.1, 1.0, 0.8]}, "desorption_of_its_by_product": {"log10_rate_constant_per_second": {"r²SCAN+rVV10": [12.8, "at once", "at once", "at once"], "rev-vdW-DF2": ["at once", "at once", "at once", "at once"], "optB88-vdW": ["at once", "at once", "at once", "at once"], "HSE06-D3(BJ)": [12.6, "at once", "at once", "at once"], "ωB97M-V": ["at once", "at once", "at once", "at once"]}}, "log10_chance_that_a_colliding_molecule_reacts_before_it_leaves": {"r²SCAN+rVV10": [-1.5, -2.2, -2.6, -2.9], "rev-vdW-DF2": [-2.5, -3.0, -3.3, -3.5], "optB88-vdW": [-0.7, -1.5, -2.0, -2.4], "HSE06-D3(BJ)": [-0.1, -0.7, -1.3, -1.7], "ωB97M-V": [-2.7, -3.1, -3.4, -3.6], "spread": [2.6, 2.4, 2.1, 1.9]}, "log10_rate_per_site_per_second": {"r²SCAN+rVV10": [2.7, 2.0, 1.5, 1.2], "rev-vdW-DF2": [1.7, 1.2, 0.9, 0.7], "optB88-vdW": [3.3, 2.7, 2.1, 1.7], "HSE06-D3(BJ)": [3.1, 3.5, 2.9, 2.4], "ωB97M-V": [1.5, 1.1, 0.7, 0.5], "spread": [1.8, 2.4, 2.2, 1.9]}}]}, "notes_on_the_results": {"doubts": ["One of the face's protons moved to, or well towards, another atom under the bound molecule. The binding includes that, and no barrier to it was searched for."]}, "run_times": ["placing of the adsorbate's starts, by geometry alone: 2 s on 4 vCPUs (AMD EPYC).", "relaxations with a learned potential, and not DFT, 2 runs (110 atoms): 1 to 34 s each on one shared H100.", "anneals by molecular dynamics, and relaxations with a learned potential, and not DFT, 2 runs (108 to 110 atoms): 28 to 45 s each on one shared H100.", "search for poses with the learned potential PET-MAD-S 1.6.0 and D3 (110 atoms): 956 s on 16 vCPUs (Intel Xeon).", "r²SCAN+rVV10 relaxation, with the learned potential PET-MAD choosing the steps, 12 runs (105 to 110 atoms): 28 to 177 s each on 16 vCPUs (AMD EPYC, Intel Xeon).", "r²SCAN+rVV10 single point, with a search for lower electronic states, 13 runs (105 to 110 atoms): 33 to 135 s each on 16 vCPUs (AMD EPYC, Intel Xeon).", "r²SCAN+rVV10 relaxation of a molecule in the DFT code, with the learned potential PET-MAD choosing the steps, 2 runs (2 to 5 atoms): 63 to 73 s each on 8 vCPUs (Intel Xeon).", "r²SCAN+rVV10 single point of a molecule in the DFT code, with a search for lower electronic states, 2 runs (2 to 5 atoms): 62 to 90 s each on 8 vCPUs (Intel Xeon).", "search for the step's paths with the learned potential PET-MAD and D3(BJ) (110 atoms): 4,093 s on 16 vCPUs (AMD EPYC).", "first guesses at the step's saddles with the learned potential PET-MAD and D3(BJ) (110 atoms): 383 s on 16 vCPUs (Intel Xeon).", "searches for saddles and their ends with a learned potential, and not DFT, 3 runs (110 atoms): 23 to 375 s each on one shared H100.", "turning groups about their bonds, with no energies: 2 s on 4 vCPUs (Intel Xeon).", "checks of the proposed structures with the learned potential PET-MAD and D3(BJ) (110 atoms): 394 s on 8 vCPUs (AMD EPYC).", "r²SCAN+rVV10 search for saddles and their ends in the DFT code, with the learned potential PET-MAD choosing the steps (110 atoms): 774 s on 32 vCPUs (AMD EPYC).", "rev-vdW-DF2 single point of a molecule in the DFT code, with a search for lower electronic states, 2 runs (2 to 5 atoms): 21 to 64 s each on 8 vCPUs (Intel Xeon).", "optB88-vdW single point of a molecule in the DFT code, with a search for lower electronic states, 2 runs (2 to 5 atoms): 51 to 76 s each on 8 vCPUs (Intel Xeon).", "HSE06-D3(BJ) single point of a molecule in the DFT code, with a search for lower electronic states, 2 runs (2 to 5 atoms): 18 to 75 s each on 8 vCPUs (Intel Xeon).", "ωB97M-V single point of a molecule in the DFT code, with a search for lower electronic states, 2 runs (2 to 5 atoms): 47 to 323 s each on 8 vCPUs (Intel Xeon).", "rev-vdW-DF2 single point, with a search for lower electronic states, 2 runs (105 to 110 atoms): 24 to 60 s each on 16 vCPUs (AMD EPYC, Intel Xeon).", "optB88-vdW single point, with a search for lower electronic states, 2 runs (105 to 110 atoms): 23 to 89 s each on 16 vCPUs (AMD EPYC, Intel Xeon).", "HSE06-D3(BJ) single point, with a search for lower electronic states (105 atoms): 13 s on one H200.", "ωB97M-V single point, with a search for lower electronic states (105 atoms): 25 s on one H200.", "rev-vdW-DF2 single points on 6 structures in the DFT code, with a search for lower electronic states (110 atoms): 151 s on 16 vCPUs (AMD EPYC).", "optB88-vdW single points on 6 structures in the DFT code, with a search for lower electronic states (110 atoms): 342 s on 16 vCPUs (Intel Xeon).", "HSE06-D3(BJ) single points on 6 structures in the DFT code, with a search for lower electronic states (110 atoms): 920 s on 16 vCPUs (AMD EPYC).", "ωB97M-V single points on 6 structures in the DFT code, with a search for lower electronic states (110 atoms): 3,736 s on 16 vCPUs (Intel Xeon).", "r²SCAN+rVV10 force constants by finite differences in the DFT code, 7 runs (105 to 110 atoms): 101 to 973 s each on 16 vCPUs (AMD EPYC, Intel Xeon).", "r²SCAN+rVV10 force constants by finite differences in the DFT code, 2 runs (2 to 5 atoms): 47 to 538 s each on 8 vCPUs (Intel Xeon).", "HSE06-D3(BJ) single point, with a search for lower electronic states (110 atoms): 122 s on 16 vCPUs (AMD EPYC).", "ωB97M-V single point, with a search for lower electronic states (110 atoms): 448 s on 16 vCPUs (AMD EPYC).", "r²SCAN+rVV10 search for saddles and their ends in the DFT code, with the learned potential PET-MAD choosing the steps (110 atoms): 475 s on 16 vCPUs (AMD EPYC)."]}